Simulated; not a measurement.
{"formula": "Ga2Se3", "space_group": "C2/m", "property": "dielectric response", "method": {"name": "r²SCAN perturbation theory for the field, and r²SCAN+rVV10 finite displacements for the vibrations, at 0 K", "program": "dft", "known_error": "In our tests against measurements, in r²SCAN, electronic permittivities of main-group and closed-shell compounds were typically 4% too high (65 crystals), and static ones under 20 were 4% off (85, mostly measured at room temperature)."}, "notes": ["The indices and the reflectance, at normal incidence, hold well below the gap and above the vibrations, and the polarisability is by Clausius and Mossotti's relation. A single permittivity is a mean over directions, and the single index and the reflectance follow from the mean electronic permittivity. The principal indices are listed lowest first, and the birefringence is their spread.", "Tensors have x along a and y in the plane of a and b, and a Born tensor is that of the atom at its site's listed position, with a row for each direction of the field. An element's sites are numbered in the structure's order.", "The listed frequencies are harmonic, at Γ and transverse, with each degenerate set given once. Stability away from Γ wasn't calculated.", "The remaining notes are on the crystal's structure and ground state.", "The gap in r²SCAN+rVV10 is typically 20 to 30% too narrow, by our tests."], "caution": "The crystal's structure or ground state is in some doubt; see the notes after the results.", "values": {"static_permittivity": 10.7, "electronic_permittivity": 6.69, "ionic_permittivity": 3.97, "refractive_index": 2.59, "principal_refractive_indices": [2.245, 2.717, 2.763], "birefringence": 0.518, "reflectance_below_the_gap": 0.196, "electronic_polarisability_Å3_per_formula_unit": 19.6, "static_permittivity_tensor": [[5.74, 0, -0.18], [0, 15.6, 0], [-0.18, 0, 10.7]], "electronic_permittivity_tensor": [[5.05, 0, -0.13], [0, 7.64, 0], [-0.13, 0, 7.38]], "born_charges_e": [{"site": "Ga1", "mean": 2.73, "tensor": [[1.24, 0, 0.31], [0, 4.17, 0], [0.9, 0, 2.79]]}, {"site": "Ga2", "mean": 2.22, "tensor": [[1.59, 0, -0.49], [0, 2.67, 0], [-1.25, 0, 2.38]]}, {"site": "Se1", "mean": -1.44, "tensor": [[-1.12, 0, 0.18], [0, -2.17, 0], [0.54, 0, -1.03]]}, {"site": "Se2", "mean": -1.77, "tensor": [[-1.1, 0, -0.07], [0, -2.4, 0], [-0.38, 0, -1.82]]}, {"site": "Se3", "mean": -1.73, "tensor": [[-0.61, 0, 0.07], [0, -2.26, 0], [0.19, 0, -2.33]]}], "infrared_active_frequencies_cm-1": [32, 46, 91, 96, 150, 159, 174, 206, 214, 252, 269, 292], "permittivity_that_each_adds": [0.02, 0.02, 0.01, 0.22, 0.1, 1.97, 0.33, 0.58, 0.43, 0.0, 0.14, 0.15], "other_optical_frequencies_cm-1": [50, 66, 79, 87, 99, 100, 130, 166, 174, 183, 191, 209, 218, 247, 311], "highest_polar_longitudinal_frequency_cm-1": 304}, "measured": ["Measured on Ga2Se3 (phase not stated): electronic permittivity 8.9.", "Measured on Ga2Se3 (F-43m): refractive index 2.7 (Wemple-DiDomenico fit to the index from reflectance below the gap)."], "structure": {"cell": {"a": 13.476, "b": 3.69, "c": 10.163, "beta": 97.5}, "sites": [["Ga", "4i", 0.1668, 0, 0.414], ["Ga", "4i", 0.3253, 0, 0.9329], ["Se", "4i", 0.1393, 0, 0.9119], ["Se", "4i", 0.3479, 0, 0.4128], ["Se", "4i", 0.4089, 0, 0.7447]], "relaxed_in": "r²SCAN+rVV10", "starting_structure": "a calculated one from the Open Quantum Materials Database"}, "ground_state": {"method": "r²SCAN+rVV10", "program": "dft", "energy_above_hull_meV_per_atom": 91, "magnetic_order": "none"}, "notes_on_the_results": {"notes": ["Light that passes straight through the layers has indices of 2.713 and 2.763, which differ by 0.050.", "Of the 3.97 that the ions add to the mean permittivity, 1.97 comes from the vibration at 159 cm⁻¹ (kinetic energy 58% Ga and 42% Se), 0.58 from that at 206 cm⁻¹ (55% Ga and 45% Se) and 0.43 from that at 214 cm⁻¹ (52% Ga and 48% Se). The lowest vibration that adds 0.1 or more is at 96 cm⁻¹ (85% Se and 15% Ga), and adds 0.22. The polar vibrations' mean frequency, weighted by what each adds and taken over inverse squares, is 165 cm⁻¹. That leaves out those under 96 cm⁻¹, which together add only 0.05.", "The lowest optical vibration's kinetic energy is 62% Se and 38% Ga, and the highest one's 66% Ga and 34% Se.", "The structure's symmetry forbids piezoelectricity.", "The remaining notes are on the crystal's structure and ground state.", "The crystal lies 91 meV per atom above another structure of this formula, a measured one (COD 2020137) in space group Cc."]}, "run_times": {"this_property": ["r²SCAN+rVV10 finite-difference Γ-point phonons with their ground state (10 atoms, 81 k-points): 8.9 min on 16 vCPUs (AMD EPYC).", "r²SCAN DFPT permittivity and Born charges with their ground state (10 atoms, 81 k-points, 864-point k-mesh for the field's response in a reduced basis): 12 min on 16 vCPUs (Intel Xeon).", "Together these used 5.5 vCPU-hours."]}}